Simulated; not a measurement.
{"material": "amorphous Dy₀.₈Si₀.₂O₁.₆ on GaN", "family": "amorphous insulators on GaN and silicon carbide", "design": {"channel": "GaN", "host": "Dy", "guest": "Si", "share": 0.2, "nitrogen": 0}, "what": "one cell of amorphous Dy₀.₈Si₀.₂O₁.₆", "formula": "Dy32O64Si8", "method": "Quenched from the melt with the learned potential PET-MAD, which also gave the vibrations, and relaxed with its cell in r²SCAN (our DFT code). The gap with vibrations is from one snapshot, so its difference from the gap at rest is noisy. A gap is at Γ. It passes over one filled level for every 20 anions, and up to as many empty ones that are spread over fewer than ten atoms. The optical permittivity is from r²SCAN in VASP.", "check_against_measurements": {"summary": "Barriers for holes were compared with 18 photoemission values from three groups, mostly of simple oxides on GaN. A change of insulator within one group's values was 0.63 eV off, against 1.03 eV for predicting no change, but among the metal oxides alone it was hardly better than predicting no change. Barriers for electrons failed the same check (1.6 eV off, no better than no change), and oxynitrides, the interface's own dipole and the other properties are unchecked.", "properties": {"barrier for holes": {"bar": "missed, with an error in a change of 0.63 eV, where 0.5 was allowed and predicting no change gives 1.03", "least_change_taken_as_resolved": "0.65 eV"}}, "failed": {"barrier for electrons": "an error in a change of 1.63 eV, against a bar of 0.50 and 1.60 for predicting no change"}}, "known_limit": "Against 12 measured cases on GaN and SiC, ten of this method's conduction edges were within about 0.8 eV, as often high as low. MgO's was about 3 eV too low, and that of an oxide of Al and Ti 1.5 eV too high. So a change in the barrier for electrons between insulators was no better than predicting none. Where our DFT code holds a lanthanide's 4f shell in the core, it uses pslibrary's PAW files with an added f projector. That projector was set by agreement with VASP, so a repeat in VASP isn't wholly independent.", "caveats": ["The learned potential treated Dy as Y. DFT has Dy with its 4f shell in the core, so the edges leave out any 4f levels.", "By our own rule, a cell is partly crystallised if its cations' strongest Bragg peak is over half a perfect crystal's. Glassy ones have 0.15 to 0.4 of it, and some lie between.", "The hybrid's gaps of these glasses can miss those of real films by about 2 eV either way. Silica's is 9.9 eV against a measured 8.9 (Afanas'ev and Stesmans, 2000), and MgO's barriers on GaN are 2.3 eV for holes and 0.1 for electrons, against a measured 1.2 and 2.8 (Supardan and colleagues, 2019)."], "quench_ps": 14.1, "partly_crystallised": false, "density_g_cm3": 7.486, "optical_permittivity_zz": 3.592, "gap_ev": {"r2scan": 4.566, "hse06": 5.577, "dielectric_dependent_pbe0": 6.577, "dielectric_dependent_pbe0_with_vibrations": 6.176}, "cations": {"Dy": {"anions_around": 6.812, "median_bond_angstrom": 2.322}, "Si": {"anions_around": 4.0, "median_bond_angstrom": 1.632}}, "largest_force_left_ev_angstrom": 0.042, "structure_from_learned_potential": {"lattice_angstrom": [[11.383, 0.0, 0.0], [0.0, 11.383, 0.0], [0.0, 0.0, 11.383]], "sites_fractional": [["Dy", 0.3847, 0.1585, 0.3431], ["O", 0.3456, 0.9092, 0.6903], ["O", 0.5568, 0.7673, 0.2515], ["Dy", 0.7552, 0.1283, 0.7672], ["Si", 0.1164, 0.143, 0.3519], ["O", 0.6281, 0.4293, 0.1143], ["O", 0.2751, 0.3777, 0.9796], ["Si", 0.6851, 0.201, 0.4435], ["O", 0.9412, 0.1075, 0.7012], ["O", 0.7868, 0.6955, 0.0363], ["O", 0.0539, 0.1578, 0.4814], ["Si", 0.9583, 0.3601, 0.0321], ["O", 0.1926, 0.1158, 0.7724], ["O", 0.6591, 0.9749, 0.7131], ["Dy", 0.9198, 0.0082, 0.5196], ["Dy", 0.2044, 0.0514, 0.5933], ["Si", 0.3376, 0.4676, 0.3429], ["O", 0.6302, 0.1924, 0.9266], ["Dy", 0.9998, 0.7871, 0.6872], ["Dy", 0.7421, 0.3738, 0.2714], ["O", 0.6684, 0.3428, 0.4628], ["Dy", 0.8502, 0.6264, 0.8566], ["Dy", 0.8533, 0.1261, 0.1863], ["O", 0.4009, 0.3494, 0.3948], ["O", 0.915, 0.4474, 0.4967], ["O", 0.6767, 0.5405, 0.8218], ["O", 0.4422, 0.9323, 0.0056], ["Dy", 0.1865, 0.5326, 0.6316], ["O", 0.6887, 0.999, 0.1222], ["O", 0.036, 0.4189, 0.1374], ["O", 0.8224, 0.7662, 0.2766], ["O", 0.3939, 0.2308, 0.1529], ["Dy", 0.1718, 0.7314, 0.3959], ["Dy", 0.3992, 0.7787, 0.1137], ["O", 0.9073, 0.2879, 0.2994], ["Si", 0.1167, 0.7688, 0.9286], ["O", 0.6975, 0.1778, 0.3008], ["O", 0.0879, 0.8922, 0.8542], ["Dy", 0.9478, 0.2922, 0.6166], ["Dy", 0.7288, 0.4813, 0.6198], ["O", 0.0826, 0.9152, 0.5762], ["Dy", 0.5208, 0.6927, 0.4425], ["Dy", 0.4638, 0.3232, 0.5726], ["Dy", 0.475, 0.5504, 0.7802], ["Si", 0.5145, 0.2324, 0.8489], ["O", 0.9232, 0.9337, 0.141], ["Dy", 0.2973, 0.9768, 0.8892], ["O", 0.5397, 0.4926, 0.6174], ["O", 0.0624, 0.6676, 0.8421], ["Dy", 0.0298, 0.0821, 0.878], ["Dy", 0.5162, 0.088, 0.0784], ["Dy", 0.2017, 0.267, 0.1129], ["Dy", 0.5096, 0.0171, 0.6085], ["O", 0.8595, 0.8325, 0.5495], ["O", 0.8038, 0.5454, 0.2522], ["O", 0.0482, 0.7623, 0.0542], ["O", 0.2552, 0.8024, 0.235], ["O", 0.85, 0.0622, 0.9289], ["O", 0.0462, 0.1018, 0.2357], ["O", 0.2538, 0.7908, 0.9645], ["O", 0.3601, 0.1483, 0.5546], ["O", 0.4728, 0.019, 0.2516], ["O", 0.5825, 0.8792, 0.4904], ["O", 0.2801, 0.4461, 0.214], ["O", 0.5516, 0.2069, 0.7131], ["O", 0.7832, 0.1535, 0.5347], ["O", 0.3383, 0.7515, 0.5152], ["Dy", 0.8843, 0.6493, 0.4507], ["O", 0.5589, 0.1396, 0.4662], ["O", 0.4799, 0.6169, 0.0422], ["Si", 0.3685, 0.7686, 0.6548], ["Si", 0.9015, 0.8811, 0.2745], ["O", 0.8524, 0.6275, 0.6674], ["O", 0.0958, 0.3772, 0.6973], ["O", 0.0343, 0.611, 0.3133], ["O", 0.6944, 0.6399, 0.4968], ["O", 0.0303, 0.8622, 0.3313], ["O", 0.181, 0.0615, 0.0261], ["O", 0.7975, 0.3263, 0.7413], ["O", 0.2214, 0.0473, 0.3704], ["O", 0.8266, 0.813, 0.8152], ["O", 0.046, 0.2713, 0.9603], ["Dy", 0.947, 0.6182, 0.1438], ["Dy", 0.7044, 0.7936, 0.6516], ["O", 0.0714, 0.6667, 0.5539], ["O", 0.2341, 0.5122, 0.4362], ["O", 0.4022, 0.1571, 0.8888], ["O", 0.3381, 0.4122, 0.7009], ["Dy", 0.1313, 0.9282, 0.1641], ["O", 0.1786, 0.266, 0.3166], ["Dy", 0.0433, 0.4167, 0.3401], ["Dy", 0.2314, 0.3019, 0.8151], ["Dy", 0.4278, 0.4319, 0.0827], ["Dy", 0.7086, 0.3824, 0.9373], ["O", 0.5079, 0.3728, 0.8843], ["O", 0.898, 0.474, 0.9686], ["O", 0.3029, 0.6644, 0.7274], ["O", 0.4426, 0.5627, 0.3235], ["Dy", 0.652, 0.6296, 0.1536], ["O", 0.8332, 0.9889, 0.3409], ["O", 0.5077, 0.7361, 0.6774], ["Dy", 0.7937, 0.8933, 0.9944], ["Dy", 0.6308, 0.9394, 0.3087], ["O", 0.8385, 0.2892, 0.0711]]}, "structure_after_r2scan": {"lattice_angstrom": [[11.527, 0.208, -0.117], [0.208, 11.317, -0.26], [-0.117, -0.26, 10.977]], "sites_fractional": [["Dy", 0.3817, 0.1479, 0.3438], ["O", 0.3524, 0.9183, 0.6899], ["O", 0.5502, 0.757, 0.2614], ["Dy", 0.7626, 0.1347, 0.77], ["Si", 0.1118, 0.1397, 0.3499], ["O", 0.6371, 0.4416, 0.1329], ["O", 0.2878, 0.3848, 0.9813], ["Si", 0.6775, 0.1933, 0.4427], ["O", 0.9439, 0.1018, 0.6993], ["O", 0.7943, 0.6979, 0.0291], ["O", 0.058, 0.1591, 0.4874], ["Si", 0.9699, 0.3575, 0.0163], ["O", 0.1934, 0.114, 0.7723], ["O", 0.6581, 0.98, 0.7402], ["Dy", 0.9264, 0.0079, 0.5058], ["Dy", 0.2122, 0.0442, 0.5881], ["Si", 0.3277, 0.465, 0.3508], ["O", 0.6366, 0.1977, 0.9357], ["Dy", 0.9982, 0.7973, 0.6823], ["Dy", 0.7434, 0.4003, 0.3152], ["O", 0.6434, 0.3295, 0.4884], ["Dy", 0.8515, 0.6237, 0.8466], ["Dy", 0.8425, 0.1349, 0.1778], ["O", 0.3866, 0.3437, 0.4029], ["O", 0.8943, 0.4376, 0.4888], ["O", 0.6791, 0.5441, 0.828], ["O", 0.4491, 0.9265, 0.9947], ["Dy", 0.1845, 0.5476, 0.6538], ["O", 0.6819, 0.9992, 0.1254], ["O", 0.0444, 0.4122, 0.132], ["O", 0.7931, 0.7769, 0.278], ["O", 0.3995, 0.2287, 0.1603], ["Dy", 0.1629, 0.7366, 0.4078], ["Dy", 0.4022, 0.7919, 0.1253], ["O", 0.9028, 0.2935, 0.288], ["Si", 0.128, 0.7652, 0.9195], ["O", 0.6945, 0.2031, 0.2964], ["O", 0.0966, 0.8897, 0.8471], ["Dy", 0.9481, 0.2945, 0.6187], ["Dy", 0.7143, 0.4777, 0.6203], ["O", 0.0959, 0.9011, 0.5582], ["Dy", 0.5189, 0.6729, 0.4438], ["Dy", 0.4572, 0.3366, 0.5838], ["Dy", 0.4755, 0.5665, 0.8057], ["Si", 0.5208, 0.2378, 0.8553], ["O", 0.9119, 0.9225, 0.131], ["Dy", 0.2976, 0.9754, 0.8913], ["O", 0.5281, 0.513, 0.6163], ["O", 0.0824, 0.6622, 0.8205], ["Dy", 0.0338, 0.0813, 0.8811], ["Dy", 0.5165, 0.0851, 0.0761], ["Dy", 0.2147, 0.2736, 0.1094], ["Dy", 0.5116, 0.0225, 0.6194], ["O", 0.8545, 0.8402, 0.5463], ["O", 0.8311, 0.5452, 0.2403], ["O", 0.0538, 0.7552, 0.0421], ["O", 0.2472, 0.7988, 0.2414], ["O", 0.8562, 0.0612, 0.9341], ["O", 0.0265, 0.0871, 0.2458], ["O", 0.2572, 0.7955, 0.9712], ["O", 0.3651, 0.1476, 0.557], ["O", 0.4613, 0.9965, 0.2411], ["O", 0.5848, 0.8677, 0.5025], ["O", 0.2668, 0.441, 0.2186], ["O", 0.5577, 0.2128, 0.7128], ["O", 0.782, 0.1501, 0.5344], ["O", 0.3428, 0.7495, 0.5167], ["Dy", 0.8752, 0.646, 0.4414], ["O", 0.5678, 0.1069, 0.4492], ["O", 0.4789, 0.6214, 0.032], ["Si", 0.3784, 0.7739, 0.6595], ["Si", 0.8831, 0.8808, 0.2664], ["O", 0.8217, 0.6333, 0.649], ["O", 0.0966, 0.3847, 0.6923], ["O", 0.0374, 0.6095, 0.3141], ["O", 0.6899, 0.5817, 0.437], ["O", 0.0092, 0.8541, 0.3288], ["O", 0.1815, 0.0601, 0.0356], ["O", 0.8007, 0.3311, 0.7444], ["O", 0.2194, 0.0431, 0.3646], ["O", 0.8409, 0.8127, 0.8105], ["O", 0.0655, 0.2748, 0.9404], ["Dy", 0.9665, 0.6095, 0.1303], ["Dy", 0.7036, 0.8061, 0.6578], ["O", 0.0552, 0.6583, 0.5566], ["O", 0.2354, 0.5233, 0.45], ["O", 0.4114, 0.1598, 0.886], ["O", 0.3377, 0.4249, 0.7152], ["Dy", 0.1207, 0.9192, 0.1631], ["O", 0.1696, 0.2597, 0.312], ["Dy", 0.0384, 0.4147, 0.3372], ["Dy", 0.2324, 0.3035, 0.8125], ["Dy", 0.4332, 0.4475, 0.1019], ["Dy", 0.7117, 0.3895, 0.9493], ["O", 0.5148, 0.3801, 0.8934], ["O", 0.9129, 0.4775, 0.9597], ["O", 0.3126, 0.6811, 0.7396], ["O", 0.4346, 0.5473, 0.3146], ["Dy", 0.6724, 0.6378, 0.1603], ["O", 0.8196, 0.9963, 0.3355], ["O", 0.5159, 0.7432, 0.6906], ["Dy", 0.7819, 0.8977, 0.9841], ["Dy", 0.6253, 0.9302, 0.3173], ["O", 0.8571, 0.2826, 0.0406]]}, "run_times": ["r²SCAN and HSE06 on the channel's crystal in our DFT code (4 atoms): 11 s on 16 vCPUs (Intel Xeon).", "melt, quench and vibrations of the glass with PET-MAD, 6 runs (104 atoms): 2,718 to 3,386 s each on 4 vCPUs (AMD EPYC).", "r²SCAN relaxation of the glass in our DFT code, 6 runs (104 atoms): 102 to 587 s each on 16 vCPUs (AMD EPYC, Intel Xeon).", "levels of the glass in our DFT code, once with HSE06 and twice with dielectric-dependent PBE0, 6 runs (104 atoms): 257 to 673 s each on 16 vCPUs (AMD EPYC, Intel Xeon).", "melt and quench of the insulator on the channel with PET-MAD, 10 runs (281 atoms): 924 to 1,622 s each on 16 vCPUs (AMD EPYC, Intel Xeon).", "r²SCAN relaxation of the stack in our DFT code, 10 runs (371 atoms): 361 to 943 s each on 16 vCPUs (AMD EPYC, Intel Xeon)."]}